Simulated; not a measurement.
{"formula": "Cs4Bi2MnCl12", "space_group": "R-3m", "property": "relaxed structure and formation energy", "method": {"name": "r²SCAN+U+rVV10 (U = 1.7 eV on Mn)", "program": "dft", "known_error": "On oxides and halides with a U in our tests, it missed measured formation enthalpies by 0.03 eV per atom and volumes by 2% on average. Its competing phases and elements may have used any of our builds. Put on one zero, their energies agreed within 0.13 meV per atom in nine of ten, but about one magnetic run in fifty ended in another state."}, "notes": ["A learned potential took the relaxation's first steps, and DFT finished it. No distortion of lower symmetry was looked for, except any that an order of spins or orbitals brings, so the crystal may be unstable against one.", "The values with spin–orbit coupling rest on a further run, with no atom moved and the spins started along c. All the others leave it out. In our tests on four compounds of Pb, formation energies lay 0.12 eV per atom below measured enthalpies on average without the coupling, and 0.03 below with it.", "The hull is built from a list of measured and predicted phases of these elements, in the same method. Most of those were relaxed by a learned potential and then loosely by DFT, which in a few left the potential's cell as it was.", "The energies of the metals with a U, and of O₂, F₂ and Cl₂, each have a shift that is fitted to measured formation enthalpies.", "A label such as Cs1 counts that element's sites, in the structure's order.", "The formation energy is relative to bcc Cs, rhombohedral Bi, Mn's fitted energy and Cl₂'s fitted energy.", "Our list of phases has no other structure of this formula, so none was compared.", "In our tests on five chlorides and bromides, the gap in r²SCAN with a U was up to 1.5 eV too narrow.", "With spin–orbit coupling a gap in r²SCAN+U+rVV10 is usually too narrow, so it needn't be nearer the real one than the gap without.", "r²SCAN+U+rVV10 can choose the wrong magnetic order, or give one to a crystal that really has none."], "caution": "Some of these results are doubtful; see the notes after them.", "structure": {"cell": {"a": 7.474, "c": 36.689}, "sites": [["Cs", "6c", 0, 0, 0.1257], ["Cs", "6c", 0, 0, 0.3763], ["Bi", "6c", 0, 0, 0.2467], ["Mn", "3a", 0, 0, 0], ["Cl", "18h", 0.1586, 0.8414, 0.9605], ["Cl", "18h", 0.1664, 0.8336, 0.208]], "relaxed_in": "r²SCAN+U+rVV10 (U = 1.7 eV on Mn)", "before_relaxation": {"source": "a calculated one from the Open Quantum Materials Database", "space_group": "R-3m", "cell": {"a": 7.583, "c": 37.147}, "sites": [["Cs", "6c", 0, 0, 0.1257], ["Cs", "6c", 0, 0, 0.3763], ["Bi", "6c", 0, 0, 0.2483], ["Mn", "3a", 0, 0, 0], ["Cl", "18h", 0.1567, 0.8433, 0.961], ["Cl", "18h", 0.164, 0.836, 0.2092]]}}, "values": {"formation_energy_eV_per_atom": -1.794, "energy_above_hull_meV_per_atom": 0, "band_gap_eV": 3.35, "density_g_per_cm3": 4.01, "volume_Å3_per_atom": 31.14, "magnetic_order": "antiferromagnetic", "kind_of_order_is_decided_in_this_method": false, "net_moment_μB_per_formula_unit": 0.0, "formation_energy_with_spin_orbit_eV_per_atom": -1.751, "band_gap_with_spin_orbit_eV": 2.6, "dimensions_of_bonding": 3, "is_polar": false, "nearest_neighbours_Å": {"Mn–Cl": 2.51, "Bi–Cl": 2.58, "Cs–Cl": 3.71}, "neighbours": {"Cs1": "12 Cl (3 at 3.71, 6 at 3.74 and 3 at 3.77 Å) [CsCl₁₂ cuboctahedron]", "Cs2": "12 Cl (3 at 3.72, 6 at 3.74 and 3 at 3.78 Å) [CsCl₁₂ cuboctahedron]", "Bi": "6 Cl (3 at 2.58 and 3 at 2.85 Å)", "Mn": "6 Cl at 2.51 Å [MnCl₆ octahedron]", "Cl1": "1 Mn at 2.51 Å, 1 Bi at 2.85 Å (Mn–Cl–Bi 178°) and 4 Cs (2 at 3.74, 1 at 3.77 and 1 at 3.78 Å)", "Cl2": "1 Bi at 2.58 Å and 4 Cs (1 at 3.71, 1 at 3.72 and 2 at 3.74 Å)"}, "lowest_mixture_of_other_formulas": [{"formula": "Cs3Bi2Cl9", "space_group": "Pnma", "share_of_atoms": 0.737, "formation_energy_eV_per_atom": -1.726, "structure_is_from": "the Materials Project"}, {"formula": "CsMnCl3", "space_group": "R-3m", "share_of_atoms": 0.263, "formation_energy_eV_per_atom": -1.982, "structure_is_from": "the Materials Project"}], "energy_above_that_mixture_meV_per_atom": -1}, "notes_on_the_results": {"notes": ["Through its 6 Cl, Bi shares corners with 3 Mn. Through its 6 Cl, Mn shares corners with 6 Bi. That count leaves out Cs.", "The relaxed crystal is itself among the listed phases, one from OQMD.", "The magnetic order is undecided, since the lowest states are too close to rank with confidence. The spins lie 7.5 Å or more apart and hardly couple, so they would be paramagnetic at all but the lowest temperatures.", "The gap depends on the order: in r²SCAN+U+rVV10 and on the same k-points, another state, with a net moment of 5.0 μB per formula unit, has a gap that is 0.14 eV narrower.", "Occupations of the d shells' natural orbitals, out of 1 for each spin, with U = 1.7 eV on Mn: Mn, majority 1.00 × 3, 0.99 × 2 and minority 0.10 × 2, 0.03 × 3.", "Whether the band gap is direct is left open, since the calculated cell, of 38 atoms, is nearly 4 copies of a smaller one, whose bands it folds together.", "Its band edges weren't searched for again with spin–orbit coupling, so its gap with that may be too wide."]}, "run_times": {"relaxation_and_ground_state": ["r²SCAN+U+rVV10 single point, 2 runs (19 atoms, 25 k-points, spin-polarised): 16 s (light settings) and 25 s on 4 vCPUs (AMD EPYC).", "r²SCAN+U+rVV10 single point, 8 runs (spin-polarised): from 8 s (19 atoms, 32 k-points, light settings) to 55 s (38 atoms, 64 k-points) on 16 vCPUs (AMD EPYC), summing to 2.5 min.", "r²SCAN+U+rVV10 relaxation (19 atoms, 25 k-points, spin-polarised, 6 steps): 18 s on 16 vCPUs (AMD EPYC).", "r²SCAN+U+rVV10 single point with band energies, 3 runs (38 atoms, spin-polarised): from 25 s (6 k-points, bands at 8 k-points) to 86 s (64 k-points, bands at 43 k-points) on 16 vCPUs (AMD EPYC), summing to 3.1 min.", "r²SCAN+U+rVV10+SOC single point with band energies (38 atoms, 6 k-points, bands at 8 k-points): 8.8 min on 16 vCPUs (AMD EPYC).", "Together these used 4.0 vCPU-hours."]}}